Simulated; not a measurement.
{"formula": "Ba4ZrRu3O12", "space_group": "R-3m", "property": "relaxed structure and formation energy", "method": {"name": "r²SCAN", "program": "dft", "known_error": "On oxides and halides in our tests, it missed measured formation enthalpies by 0.07 eV per atom and volumes by 1% on average. Its competing phases and elements may have used any of our builds. Put on one zero, their energies agreed within 0.13 meV per atom in nine of ten, but about one magnetic run in fifty ended in another state."}, "notes": ["A learned potential took the relaxation's first steps, and DFT finished it. No distortion of lower symmetry was looked for, except any that an order of spins or orbitals brings, so the crystal may be unstable against one.", "The hull is built from a list of measured and predicted phases of these elements, in the same method. Most of those were relaxed by a learned potential and then loosely by DFT, which in a few left the potential's cell as it was.", "In our tests the cohesive energies of 22 transition metals missed by 0.4 eV per atom on average, and a compound carries its elements' errors in proportion.", "A label such as Ba1 counts that element's sites, in the structure's order.", "The formation energy is relative to bcc Ba, ω-Zr (lower in r²SCAN than its usual form), hcp Ru and O₂ molecules.", "Our list of phases has no other structure of this formula, so none was compared.", "Its gap is called direct or indirect in the zone of the magnetic cell, which is twice as large as the crystal's primitive cell and folds its bands.", "The calculation leaves out spin–orbit coupling, which is strong on Ru, and can change or remove the moments, and with them the order and any gap.", "r²SCAN can choose the wrong magnetic order, or give one to a crystal that really has none."], "caution": "Some of these results are doubtful; see the notes after them.", "values": {"formation_energy_eV_per_atom": -2.446, "energy_above_hull_meV_per_atom": 0, "cohesive_energy_eV_per_atom": 5.79, "band_gap_eV": 0.33, "gap_is_direct": false, "least_direct_gap_eV": 0.37, "density_g_per_cm3": 6.7, "volume_Å3_per_atom": 14.07, "magnetic_order": "antiferromagnetic", "kind_of_order_is_decided_in_this_method": false, "net_moment_μB_per_formula_unit": 0.0, "dimensions_of_bonding": 3, "is_polar": false, "nearest_neighbours_Å": {"Ru–O": 1.98, "Zr–O": 2.08, "Ba–O": 2.82}, "neighbours": {"Ba1": "12 O (6 at 2.91, 3 at 2.97 and 3 at 3.06 Å) [BaO₁₂ anticuboctahedron]", "Ba2": "12 O (3 at 2.82, 6 at 2.91 and 3 at 3.02 Å) [BaO₁₂ cuboctahedron]", "Zr": "6 O at 2.08 Å [ZrO₆ octahedron]", "Ru1": "6 O at 2.02 Å and 2 Ru at 2.52 Å [RuO₆ octahedron, angles 84 to 96°]", "Ru2": "6 O (3 at 1.98 and 3 at 2.00 Å) and 1 Ru at 2.52 Å [RuO₆ octahedron, angles 85 to 92°]", "O1": "2 Ru at 2.00 and 2.02 Å (78° apart) and 4 Ba (1 at 2.82, 2 at 2.91 and 1 at 2.97 Å)", "O2": "1 Ru at 1.98 Å, 1 Zr at 2.08 Å (Ru–O–Zr 179°) and 4 Ba (2 at 2.91, 1 at 3.02 and 1 at 3.06 Å)"}, "shortest_distances_of_other_pairs_Å": {"Ba–Ru": 3.48, "Ba–Zr": 3.62, "Ba–Ba": 4.0}, "lowest_mixture_of_other_formulas": [{"formula": "Ba3ZrRu2O9", "space_group": "P6_3/mmc", "share_of_atoms": 0.75, "formation_energy_eV_per_atom": -2.568, "structure_is_from": "the Materials Project"}, {"formula": "BaRuO3", "space_group": "P6_3/mmc", "share_of_atoms": 0.25, "formation_energy_eV_per_atom": -2.047, "structure_is_from": "the Materials Project"}], "energy_above_that_mixture_meV_per_atom": -8}, "structure": {"cell": {"a": 5.809, "c": 28.891}, "sites": [["Ba", "6c", 0, 0, 0.129], ["Ba", "6c", 0, 0, 0.2865], ["Zr", "3a", 0, 0, 0], ["Ru", "3b", 0, 0, 0.5], ["Ru", "6c", 0, 0, 0.4127], ["O", "18h", 0.1553, 0.8447, 0.4556], ["O", "18h", 0.1633, 0.8367, 0.6256]], "relaxed_in": "r²SCAN", "before_relaxation": {"source": "a calculated one from the Materials Project", "space_group": "R-3m", "cell": {"a": 5.885, "c": 29.236}, "sites": [["Ba", "6c", 0, 0, 0.1285], ["Ba", "6c", 0, 0, 0.2866], ["Zr", "3a", 0, 0, 0], ["Ru", "3b", 0, 0, 0.5], ["Ru", "6c", 0, 0, 0.4126], ["O", "18h", 0.1555, 0.8445, 0.4564], ["O", "18h", 0.1633, 0.8367, 0.6256]]}}, "notes_on_the_results": {"notes": ["Through its 12 O, Ba1 shares faces with 7 Ba, 1 Zr and 6 Ru, and corners with 9 Ba and 3 Ru. Through its 12 O, Ba2 shares faces with 7 Ba, 3 Zr and 4 Ru, and corners with 9 Ba and 3 Ru. Through its 6 O, Zr shares faces with 8 Ba, and corners with 6 Ru. Through its 6 O, Ru1 shares faces with 6 Ba and 2 Ru, and corners with 6 Ba. Through its 6 O, Ru2 shares faces with 7 Ba and 1 Ru, and corners with 3 Ba and 3 Zr.", "The relaxed crystal is itself among the listed phases, one from the Materials Project, and the Materials Project or the COD lists a sample in its space group.", "The magnetic order is undecided, since the states that were compared may fill their orbitals differently.", "Without a U, the gap in r²SCAN of a compound with moments on an open d shell can be several times too narrow."]}, "run_times": {"relaxation_and_ground_state": ["r²SCAN single point, 2 runs (20 atoms): 12 s (108 k-points, light settings) and 17 s (32 k-points, spin-polarised) on 4 vCPUs (AMD EPYC).", "r²SCAN single point, 16 runs (spin-polarised): from 7 s (20 atoms, 108 k-points, light settings) to 98 s (40 atoms, 196 k-points) on 16 vCPUs (AMD EPYC), summing to 5.9 min.", "r²SCAN relaxation, 2 runs (spin-polarised, 5 steps): 21 s (20 atoms, 196 k-points) and 36 s (40 atoms, 32 k-points) on 16 vCPUs.", "r²SCAN single point (20 atoms, 32 k-points, spin-polarised): 15 s on 4 vCPUs (AMD EPYC).", "r²SCAN relaxation (20 atoms, 196 k-points, spin-polarised, 7 steps): 32 s on 16 vCPUs (AMD EPYC).", "r²SCAN single point with band energies, 2 runs (40 atoms, 196 k-points, spin-polarised): 1.8 min (bands at 31 k-points) and 2.8 min (bands at 95 k-points) on 16 vCPUs (AMD EPYC).", "Together these used 3.2 vCPU-hours."]}}